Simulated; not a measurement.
{"formula": "Rb2CuMgF6", "space_group": "Pmmm", "property": "magnetic ordering temperature, exchange couplings and magnons", "method": {"name": "r²SCAN+U (U = 3 eV on Cu) fit to collinear orders' energies, with a classical Monte Carlo", "program": "The DFT code and UppASD 6.0.2", "known_error": "Our tests had too few crystals with such spins to give its error."}, "notes": ["The couplings are from the energies of collinear orders, with the relaxed crystal held. 13 runs were made, in cells of up to 40 atoms. The k-meshes have 16 to 32 points.", "The Curie–Weiss temperature is much rougher than an ordering temperature, and can have the wrong sign where couplings compete.", "With the same couplings, quantum spins S would have mean-field and Curie–Weiss temperatures (S + 1)/S times as large as these classical ones.", "With a U the couplings and magnons may still be too strong. Classical spins order too low, which can hide that in the temperature.", "The remaining notes are on the crystal's structure and ground state.", "In our tests on five chlorides and bromides, the gap in r²SCAN with a U was up to 1.5 eV too narrow. We have tested no fluoride, whose gap may be several eV too narrow.", "r²SCAN+U can choose the wrong magnetic order, or give one to a crystal that really has none.", "With a U, an order of the d orbitals can distort a crystal far more than it really does."], "caution": "Some of these results are doubtful; see the notes after them.", "structure": {"cell": {"a": 3.963, "b": 4.062, "c": 8.398}, "sites": [["Rb", "2q", 0, 0, 0.253], ["Cu", "1f", 0.5, 0.5, 0], ["Mg", "1h", 0.5, 0.5, 0.5], ["F", "1b", 0.5, 0, 0], ["F", "1d", 0.5, 0, 0.5], ["F", "1e", 0, 0.5, 0], ["F", "1g", 0, 0.5, 0.5], ["F", "2t", 0.5, 0.5, 0.2582]], "relaxed_in": "r²SCAN+U (U = 3 eV on Cu)", "starting_structure": "a calculated one, made by putting other elements into a structure from the Materials Project or the Crystallography Open Database and relaxing it with the learned potential PET-OMat"}, "values": {"neel_temperature_K": null}, "ground_state": {"method": "r²SCAN+U", "program": "dft", "energy_above_hull_meV_per_atom": 25, "magnetic_order": "antiferromagnetic"}, "notes_on_the_results": {"notes": ["Without a U, this fit gave KCuF₃ five times its measured temperature, so with spins on Cu none of the figures below is given as a value.", "They are fitted to E = −Σ J e·e over pairs of unit vectors, so a positive J favours parallel spins. There are 5 couplings, out to 8.4 Å, which take in those of longer bonds. Of the couplings, 1 is too small to tell from none, and taken as none. The fit misses the energies by 0.00 meV per spin, where those energies span 44 meV per spin. The spins are Cu 1.0 μB, by the orders' net moments.", "The chief couplings in meV, each with the first atom's number of such neighbours and how their spins lie: Cu–Cu −18.6 (2 at 3.96 Å, opposed), −3.5 (2 at 4.06 Å, opposed), −0.34 (4 at 5.67 Å, parallel), −0.17 (2 at 7.93 Å, parallel).", "All of one atom's couplings add up to: Cu +42.6 meV. In such a sum each counts as positive where it favours this order. In the model, parallel spins lie 44 meV per spin above this order, with the structure held.", "In the model this order is stable against every small turn, so no spiral, canting or other order lies lower.", "In a classical Monte Carlo (UppASD) it orders at 50 K, against 165 K in mean field. In one direction its order has next to no stiffness, since its layers or chains are hardly coupled or since couplings cancel, and a lone layer or chain of such spins never quite orders. So the Monte Carlo's figure is only an estimate: the temperature at which the order spreads across the finite sample that was simulated, or across one of its layers. Whether and where the real crystal orders would depend on its anisotropy and on quantum fluctuations, which are left out. The Curie–Weiss temperature is −178 K for these classical spins.", "Magnons, by UppASD's linear spin-wave theory without anisotropy: their band is 85 meV wide, and long waves travel at 47 km/s in the fastest direction. The long waves' speed in the slowest direction couldn't be settled.", "The remaining notes are on the crystal's structure and ground state.", "The crystal's structure is within 0.1 Å of space group P4/mmm.", "The crystal's relaxation began in space group P4/mmm with 10 atoms in the primitive cell, and didn't keep that symmetry."]}, "run_times": {"this_property": ["r²SCAN+U single point, 8 runs (spin-polarised): from 15 s (20 atoms, 32 k-points) to 65 s (40 atoms, 16 k-points) on 4 vCPUs, summing to 4.7 min.", "r²SCAN+U single point, 5 runs (40 atoms, spin-polarised): from 8 s (3×3×3 k-mesh) to 66 s (24 k-points) on 16 vCPUs, summing to 2.3 min.", "UppASD, classical Heisenberg Monte Carlo temperature scan with the model's ground state and spin waves (2 spins and 10 couplings per cell, supercells of some thousands of spins): 20 s on 16 vCPUs (Intel Xeon).", "Together these used 61 vCPU-minutes."]}}